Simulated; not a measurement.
{"series": "a molecule that takes the H off one passivated site (at H120, a dangling bond on Si, backed by three Si) in a stack of Si₂N₂O on Si(001), by the molecule", "what_changes": "the molecule", "about": "These values are gathered from the members' own records, and the series may have further members that aren't given here. A pair of members is compared in the methods that have both. The methods disagree on it if two put it in opposite orders, each by more than any stated margin, and it's otherwise too close to tell if one is within that margin. Signs are counted likewise. A percentage is null where the mean size is within the margin. Agreement between methods doesn't show that they're right.", "quantities": [{"quantity": "the barrier from the start, in eV", "methods_and_checks": [{"for": ["HF"], "about": "Plane-wave PAW DFT, with waves that fade out about a cutoff of 510 eV and end at 561, the one k-point (¼, ¼, ¼) and 0.01 eV of Gaussian smearing. A learned potential proposed each route, and r²SCAN and HSE06 each relaxed its ends and its elastic band, unless a member's note says otherwise. The other hybrids are single points on HSE06's path, and the other functionals on r²SCAN's. Each member has its own lowest route, so the partner atoms can differ, as well as what the series changes. A route has a start and an end. Each is this route's own local minimum, with the reactants or the products side by side, and their lowest form can lie well under it. A site alone was relaxed once from the clean stack's structure, with no search for lower forms. Against 10 measured activation energies of H₂'s reaction with dangling bonds and of the H's loss, with zero-point terms, HSE06 was 0.35 eV off on average (16% of their size). That missed our marks, but beat predicting no change between like cases. The others' mean misses were: HISS 0.36 eV (17%), r²SCAN 0.39 eV (18%). At the Si and Ge of a channel, its barriers counted from H₂ in the gas were on average 0.33 eV too low (21%), and its energies to free an H atom 0.48 eV too high (18%). Some of the measured barriers count from H₂ dissolved in the oxide, which could move that first error by 0.1 eV (6%) either way. Those are all in Si, SiGe, SiC or SiO₂, and no other material's, passivant's or step's energy was checked."}, {"for": ["H₂", "H₂O"], "about": "Plane-wave PAW DFT, with waves that fade out about a cutoff of 510 eV and end at 561, the one k-point (¼, ¼, ¼) and 0.01 eV of Gaussian smearing. A learned potential proposed each route, and r²SCAN and HSE06 each relaxed its ends and its elastic band, unless a member's note says otherwise. The other hybrids are single points on HSE06's path, and the other functionals on r²SCAN's. Each member has its own lowest route, so the partner atoms can differ, as well as what the series changes. A route has a start and an end. Each is this route's own local minimum, with the reactants or the products side by side, and their lowest form can lie well under it. Against 10 measured activation energies of H₂'s reaction with dangling bonds and of the H's loss, with zero-point terms, HSE06 was 0.35 eV off on average (16% of their size). That missed our marks, but beat predicting no change between like cases. The others' mean misses were: HISS 0.36 eV (17%), r²SCAN 0.39 eV (18%). At the Si and Ge of a channel, its barriers counted from H₂ in the gas were on average 0.33 eV too low (21%), and its energies to free an H atom 0.48 eV too high (18%). Some of the measured barriers count from H₂ dissolved in the oxide, which could move that first error by 0.1 eV (6%) either way. Those are all in Si, SiGe, SiC or SiO₂, and no other material's, passivant's or step's energy was checked."}], "members": [{"member": "HF", "note": "In HSE06 and r²SCAN the step between the relaxed ends differs from its name, as O244–H247 also breaks.", "HSE06": 1.62, "HISS": 1.73, "r²SCAN": 1.55, "r²SCAN+rVV10": 1.55, "RPBE": 1.44}, {"member": "H₂", "HSE06": 1.89, "HISS": 2.05, "r²SCAN": 1.86, "r²SCAN+rVV10": 1.85, "RPBE": 1.7}, {"member": "H₂O", "note": "In r²SCAN the step between the relaxed ends differs from its name, as N152–Si209 also forms. The two paths differ in whether N152–Si209 changes, so some of the functionals' spread may come from that.", "HSE06": 1.24, "HISS": 1.46, "r²SCAN": 1.27, "r²SCAN+rVV10": 1.27, "RPBE": 1.06}], "agreement": {"margin": 0.05, "all methods": {"on_each_member's_sign": {"agree": 3, "disagree": 0}, "on_each_pair's_order": {"agree": 3, "disagree": 0}}, "HISS against HSE06": {"on_each_member's_sign": {"agree": 3, "disagree": 0}, "on_each_pair's_order": {"agree": 3, "disagree": 0}, "mean_difference": 0.163, "mean_absolute_difference_as_percent_of_the_mean_size": 10.3, "mean_absolute_difference_in_changes_between_members_as_percent_of_their_mean_size": 16.9}, "r²SCAN against HSE06": {"on_each_member's_sign": {"agree": 3, "disagree": 0}, "on_each_pair's_order": {"agree": 3, "disagree": 0}, "mean_difference": -0.0233, "mean_absolute_difference_as_percent_of_the_mean_size": 2.7, "mean_absolute_difference_in_changes_between_members_as_percent_of_their_mean_size": 15.4}, "r²SCAN+rVV10 against HSE06": {"on_each_member's_sign": {"agree": 3, "disagree": 0}, "on_each_pair's_order": {"agree": 3, "disagree": 0}, "mean_difference": -0.0267, "mean_absolute_difference_as_percent_of_the_mean_size": 2.9, "mean_absolute_difference_in_changes_between_members_as_percent_of_their_mean_size": 15.4}, "RPBE against HSE06": {"on_each_member's_sign": {"agree": 3, "disagree": 0}, "on_each_pair's_order": {"agree": 3, "disagree": 0}, "mean_difference": -0.183, "mean_absolute_difference_as_percent_of_the_mean_size": 11.6, "mean_absolute_difference_in_changes_between_members_as_percent_of_their_mean_size": 1.5}}}, {"quantity": "the reverse barrier, in eV", "methods_and_checks": [{"for": ["HF"], "about": "Plane-wave PAW DFT, with waves that fade out about a cutoff of 510 eV and end at 561, the one k-point (¼, ¼, ¼) and 0.01 eV of Gaussian smearing. A learned potential proposed each route, and r²SCAN and HSE06 each relaxed its ends and its elastic band, unless a member's note says otherwise. The other hybrids are single points on HSE06's path, and the other functionals on r²SCAN's. Each member has its own lowest route, so the partner atoms can differ, as well as what the series changes. A route has a start and an end. Each is this route's own local minimum, with the reactants or the products side by side, and their lowest form can lie well under it. A site alone was relaxed once from the clean stack's structure, with no search for lower forms. Against 10 measured activation energies of H₂'s reaction with dangling bonds and of the H's loss, with zero-point terms, HSE06 was 0.35 eV off on average (16% of their size). That missed our marks, but beat predicting no change between like cases. The others' mean misses were: HISS 0.36 eV (17%), r²SCAN 0.39 eV (18%). At the Si and Ge of a channel, its barriers counted from H₂ in the gas were on average 0.33 eV too low (21%), and its energies to free an H atom 0.48 eV too high (18%). Some of the measured barriers count from H₂ dissolved in the oxide, which could move that first error by 0.1 eV (6%) either way. Those are all in Si, SiGe, SiC or SiO₂, and no other material's, passivant's or step's energy was checked."}, {"for": ["H₂", "H₂O"], "about": "Plane-wave PAW DFT, with waves that fade out about a cutoff of 510 eV and end at 561, the one k-point (¼, ¼, ¼) and 0.01 eV of Gaussian smearing. A learned potential proposed each route, and r²SCAN and HSE06 each relaxed its ends and its elastic band, unless a member's note says otherwise. The other hybrids are single points on HSE06's path, and the other functionals on r²SCAN's. Each member has its own lowest route, so the partner atoms can differ, as well as what the series changes. A route has a start and an end. Each is this route's own local minimum, with the reactants or the products side by side, and their lowest form can lie well under it. Against 10 measured activation energies of H₂'s reaction with dangling bonds and of the H's loss, with zero-point terms, HSE06 was 0.35 eV off on average (16% of their size). That missed our marks, but beat predicting no change between like cases. The others' mean misses were: HISS 0.36 eV (17%), r²SCAN 0.39 eV (18%). At the Si and Ge of a channel, its barriers counted from H₂ in the gas were on average 0.33 eV too low (21%), and its energies to free an H atom 0.48 eV too high (18%). Some of the measured barriers count from H₂ dissolved in the oxide, which could move that first error by 0.1 eV (6%) either way. Those are all in Si, SiGe, SiC or SiO₂, and no other material's, passivant's or step's energy was checked."}], "members": [{"member": "HF", "note": "In HSE06 and r²SCAN the step between the relaxed ends differs from its name, as O244–H247 also breaks.", "HSE06": 2.1, "HISS": 2.26, "r²SCAN": 2.1, "r²SCAN+rVV10": 2.09, "RPBE": 1.96}, {"member": "H₂", "HSE06": 1.89, "HISS": 2.05, "r²SCAN": 1.86, "r²SCAN+rVV10": 1.85, "RPBE": 1.7}, {"member": "H₂O", "note": "In r²SCAN the step between the relaxed ends differs from its name, as N152–Si209 also forms. The two paths differ in whether N152–Si209 changes, so some of the functionals' spread may come from that.", "HSE06": 1.19, "HISS": 1.39, "r²SCAN": 1.23, "r²SCAN+rVV10": 1.21, "RPBE": 1.07}], "agreement": {"margin": 0.05, "all methods": {"on_each_member's_sign": {"agree": 3, "disagree": 0}, "on_each_pair's_order": {"agree": 3, "disagree": 0}}, "HISS against HSE06": {"on_each_member's_sign": {"agree": 3, "disagree": 0}, "on_each_pair's_order": {"agree": 3, "disagree": 0}, "mean_difference": 0.173, "mean_absolute_difference_as_percent_of_the_mean_size": 10.0, "mean_absolute_difference_in_changes_between_members_as_percent_of_their_mean_size": 4.4}, "r²SCAN against HSE06": {"on_each_member's_sign": {"agree": 3, "disagree": 0}, "on_each_pair's_order": {"agree": 3, "disagree": 0}, "mean_difference": 0.00333, "mean_absolute_difference_as_percent_of_the_mean_size": 1.4, "mean_absolute_difference_in_changes_between_members_as_percent_of_their_mean_size": 7.7}, "r²SCAN+rVV10 against HSE06": {"on_each_member's_sign": {"agree": 3, "disagree": 0}, "on_each_pair's_order": {"agree": 3, "disagree": 0}, "mean_difference": -0.01, "mean_absolute_difference_as_percent_of_the_mean_size": 1.4, "mean_absolute_difference_in_changes_between_members_as_percent_of_their_mean_size": 6.6}, "RPBE against HSE06": {"on_each_member's_sign": {"agree": 3, "disagree": 0}, "on_each_pair's_order": {"agree": 3, "disagree": 0}, "mean_difference": -0.15, "mean_absolute_difference_as_percent_of_the_mean_size": 8.7, "mean_absolute_difference_in_changes_between_members_as_percent_of_their_mean_size": 7.7}}}, {"quantity": "the reaction energy, in eV", "methods_and_checks": [{"for": ["HF"], "about": "Plane-wave PAW DFT, with waves that fade out about a cutoff of 510 eV and end at 561, the one k-point (¼, ¼, ¼) and 0.01 eV of Gaussian smearing. A learned potential proposed each route, and r²SCAN and HSE06 each relaxed its ends and its elastic band, unless a member's note says otherwise. The other hybrids are single points on HSE06's path, and the other functionals on r²SCAN's. Each member has its own lowest route, so the partner atoms can differ, as well as what the series changes. A route has a start and an end. Each is this route's own local minimum, with the reactants or the products side by side, and their lowest form can lie well under it. A site alone was relaxed once from the clean stack's structure, with no search for lower forms. Against 10 measured activation energies of H₂'s reaction with dangling bonds and of the H's loss, with zero-point terms, HSE06 was 0.35 eV off on average (16% of their size). That missed our marks, but beat predicting no change between like cases. The others' mean misses were: HISS 0.36 eV (17%), r²SCAN 0.39 eV (18%). At the Si and Ge of a channel, its barriers counted from H₂ in the gas were on average 0.33 eV too low (21%), and its energies to free an H atom 0.48 eV too high (18%). Some of the measured barriers count from H₂ dissolved in the oxide, which could move that first error by 0.1 eV (6%) either way. Those are all in Si, SiGe, SiC or SiO₂, and no other material's, passivant's or step's energy was checked."}, {"for": ["H₂", "H₂O"], "about": "Plane-wave PAW DFT, with waves that fade out about a cutoff of 510 eV and end at 561, the one k-point (¼, ¼, ¼) and 0.01 eV of Gaussian smearing. A learned potential proposed each route, and r²SCAN and HSE06 each relaxed its ends and its elastic band, unless a member's note says otherwise. The other hybrids are single points on HSE06's path, and the other functionals on r²SCAN's. Each member has its own lowest route, so the partner atoms can differ, as well as what the series changes. A route has a start and an end. Each is this route's own local minimum, with the reactants or the products side by side, and their lowest form can lie well under it. Against 10 measured activation energies of H₂'s reaction with dangling bonds and of the H's loss, with zero-point terms, HSE06 was 0.35 eV off on average (16% of their size). That missed our marks, but beat predicting no change between like cases. The others' mean misses were: HISS 0.36 eV (17%), r²SCAN 0.39 eV (18%). At the Si and Ge of a channel, its barriers counted from H₂ in the gas were on average 0.33 eV too low (21%), and its energies to free an H atom 0.48 eV too high (18%). Some of the measured barriers count from H₂ dissolved in the oxide, which could move that first error by 0.1 eV (6%) either way. Those are all in Si, SiGe, SiC or SiO₂, and no other material's, passivant's or step's energy was checked."}], "members": [{"member": "HF", "note": "In HSE06 and r²SCAN the step between the relaxed ends differs from its name, as O244–H247 also breaks.", "HSE06": -0.48, "HISS": -0.54, "r²SCAN": -0.56, "r²SCAN+rVV10": -0.54, "RPBE": -0.53}, {"member": "H₂", "HSE06": 0.0, "HISS": 0.0, "r²SCAN": 0.0, "r²SCAN+rVV10": 0.0, "RPBE": 0.0}, {"member": "H₂O", "note": "In r²SCAN the step between the relaxed ends differs from its name, as N152–Si209 also forms. The two paths differ in whether N152–Si209 changes, so some of the functionals' spread may come from that.", "HSE06": 0.04, "HISS": 0.07, "r²SCAN": 0.04, "r²SCAN+rVV10": 0.06, "RPBE": 0.0}], "agreement": {"margin": 0.05, "all methods": {"on_each_member's_sign": {"agree": 1, "disagree": 0, "too_close_to_tell": 2}, "on_each_pair's_order": {"agree": 2, "disagree": 0, "too_close_to_tell": 1}}, "HISS against HSE06": {"on_each_member's_sign": {"agree": 1, "disagree": 0, "too_close_to_tell": 2}, "on_each_pair's_order": {"agree": 2, "disagree": 0, "too_close_to_tell": 1}, "mean_difference": -0.01, "mean_absolute_difference_as_percent_of_the_mean_size": 17.3, "mean_absolute_difference_in_changes_between_members_as_percent_of_their_mean_size": 17.3}, "r²SCAN against HSE06": {"on_each_member's_sign": {"agree": 1, "disagree": 0, "too_close_to_tell": 2}, "on_each_pair's_order": {"agree": 2, "disagree": 0, "too_close_to_tell": 1}, "mean_difference": -0.0267, "mean_absolute_difference_as_percent_of_the_mean_size": 15.4, "mean_absolute_difference_in_changes_between_members_as_percent_of_their_mean_size": 15.4}, "r²SCAN+rVV10 against HSE06": {"on_each_member's_sign": {"agree": 1, "disagree": 0, "too_close_to_tell": 2}, "on_each_pair's_order": {"agree": 2, "disagree": 0, "too_close_to_tell": 1}, "mean_difference": -0.0133, "mean_absolute_difference_as_percent_of_the_mean_size": 15.4, "mean_absolute_difference_in_changes_between_members_as_percent_of_their_mean_size": 15.4}, "RPBE against HSE06": {"on_each_member's_sign": {"agree": 1, "disagree": 0, "too_close_to_tell": 2}, "on_each_pair's_order": {"agree": 2, "disagree": 0, "too_close_to_tell": 1}, "mean_difference": -0.03, "mean_absolute_difference_as_percent_of_the_mean_size": 17.3, "mean_absolute_difference_in_changes_between_members_as_percent_of_their_mean_size": 9.6}}}, {"quantity": "the top's height over the separated reactants, with the site neutral, any molecule in the gas and any carrier at the band edge of Si, in eV", "methods_and_checks": [{"for": ["HF"], "about": "Plane-wave PAW DFT, with waves that fade out about a cutoff of 510 eV and end at 561, the one k-point (¼, ¼, ¼) and 0.01 eV of Gaussian smearing. A learned potential proposed each route, and r²SCAN and HSE06 each relaxed its ends and its elastic band, unless a member's note says otherwise. The other hybrids are single points on HSE06's path, and the other functionals on r²SCAN's. Each member has its own lowest route, so the partner atoms can differ, as well as what the series changes. A route has a start and an end. Each is this route's own local minimum, with the reactants or the products side by side, and their lowest form can lie well under it. A site alone was relaxed once from the clean stack's structure, with no search for lower forms. Against 10 measured activation energies of H₂'s reaction with dangling bonds and of the H's loss, with zero-point terms, HSE06 was 0.35 eV off on average (16% of their size). That missed our marks, but beat predicting no change between like cases. The others' mean misses were: HISS 0.36 eV (17%), r²SCAN 0.39 eV (18%). At the Si and Ge of a channel, its barriers counted from H₂ in the gas were on average 0.33 eV too low (21%), and its energies to free an H atom 0.48 eV too high (18%). Some of the measured barriers count from H₂ dissolved in the oxide, which could move that first error by 0.1 eV (6%) either way. Those are all in Si, SiGe, SiC or SiO₂, and no other material's, passivant's or step's energy was checked."}, {"for": ["H₂", "H₂O"], "about": "Plane-wave PAW DFT, with waves that fade out about a cutoff of 510 eV and end at 561, the one k-point (¼, ¼, ¼) and 0.01 eV of Gaussian smearing. A learned potential proposed each route, and r²SCAN and HSE06 each relaxed its ends and its elastic band, unless a member's note says otherwise. The other hybrids are single points on HSE06's path, and the other functionals on r²SCAN's. Each member has its own lowest route, so the partner atoms can differ, as well as what the series changes. A route has a start and an end. Each is this route's own local minimum, with the reactants or the products side by side, and their lowest form can lie well under it. Against 10 measured activation energies of H₂'s reaction with dangling bonds and of the H's loss, with zero-point terms, HSE06 was 0.35 eV off on average (16% of their size). That missed our marks, but beat predicting no change between like cases. The others' mean misses were: HISS 0.36 eV (17%), r²SCAN 0.39 eV (18%). At the Si and Ge of a channel, its barriers counted from H₂ in the gas were on average 0.33 eV too low (21%), and its energies to free an H atom 0.48 eV too high (18%). Some of the measured barriers count from H₂ dissolved in the oxide, which could move that first error by 0.1 eV (6%) either way. Those are all in Si, SiGe, SiC or SiO₂, and no other material's, passivant's or step's energy was checked."}], "members": [{"member": "HF", "note": "In HSE06 and r²SCAN the step between the relaxed ends differs from its name, as O244–H247 also breaks.", "HSE06": 2.26, "HISS": 2.36, "r²SCAN": 2.0, "r²SCAN+rVV10": 1.83, "RPBE": 2.52}, {"member": "H₂", "HSE06": 2.7, "HISS": 2.86, "r²SCAN": 2.66, "r²SCAN+rVV10": 2.54, "RPBE": 2.8}, {"member": "H₂O", "note": "In r²SCAN the step between the relaxed ends differs from its name, as N152–Si209 also forms. The two paths differ in whether N152–Si209 changes, so some of the functionals' spread may come from that.", "HSE06": 1.79, "HISS": 1.93, "r²SCAN": 1.6, "r²SCAN+rVV10": 1.36, "RPBE": 2.18}], "agreement": {"margin": 0.05, "all methods": {"on_each_member's_sign": {"agree": 3, "disagree": 0}, "on_each_pair's_order": {"agree": 3, "disagree": 0}}, "HISS against HSE06": {"on_each_member's_sign": {"agree": 3, "disagree": 0}, "on_each_pair's_order": {"agree": 3, "disagree": 0}, "mean_difference": 0.133, "mean_absolute_difference_as_percent_of_the_mean_size": 5.9, "mean_absolute_difference_in_changes_between_members_as_percent_of_their_mean_size": 6.6}, "r²SCAN against HSE06": {"on_each_member's_sign": {"agree": 3, "disagree": 0}, "on_each_pair's_order": {"agree": 3, "disagree": 0}, "mean_difference": -0.163, "mean_absolute_difference_as_percent_of_the_mean_size": 7.3, "mean_absolute_difference_in_changes_between_members_as_percent_of_their_mean_size": 24.2}, "r²SCAN+rVV10 against HSE06": {"on_each_member's_sign": {"agree": 3, "disagree": 0}, "on_each_pair's_order": {"agree": 3, "disagree": 0}, "mean_difference": -0.34, "mean_absolute_difference_as_percent_of_the_mean_size": 15.1, "mean_absolute_difference_in_changes_between_members_as_percent_of_their_mean_size": 29.7}, "RPBE against HSE06": {"on_each_member's_sign": {"agree": 3, "disagree": 0}, "on_each_pair's_order": {"agree": 3, "disagree": 0}, "mean_difference": 0.25, "mean_absolute_difference_as_percent_of_the_mean_size": 11.1, "mean_absolute_difference_in_changes_between_members_as_percent_of_their_mean_size": 31.9}}}]}